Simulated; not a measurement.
{"series": "Ti adatoms on W(110), under strain", "what_changes": "the biaxial strain", "about": "These values are gathered from the members' own records, and the series may have further members that aren't given here. A pair of members is compared in the methods that have both. The methods disagree on it if two put it in opposite orders, each by more than any stated margin, and it's otherwise too close to tell if one is within that margin. Signs are counted likewise. A percentage is null where the mean size is within the margin. Agreement between methods doesn't show that they're right.", "quantities": [{"quantity": "barrier for hopping, in the easiest direction, in eV", "methods_and_checks": [{"for": ["3% of biaxial compression", "1.5% of biaxial compression", "1.5% of biaxial tension", "3% of biaxial tension"], "about": "Plane-wave PAW in the DFT code. Sites and paths were searched on a learned potential that was corrected to each member's first method, and were converged in every semilocal one, while any hybrid's values are single points. A barrier for hopping is the highest saddle on the lowest route that was found from the adatom's lowest site to a copy of it, less that site's energy. On flat faces, mostly of metals, r²SCAN+rVV10's barriers have a median error of 26% against 87 measurements, which misses our mark of 20%. No strained, capped, alloyed or partly covered metal was among them."}, {"for": ["no strain"], "about": "Plane-wave PAW in the DFT code. Sites and paths were searched on a learned potential that was corrected to each member's first method, and were converged in every semilocal one, while any hybrid's values are single points. A barrier for hopping is the highest saddle on the lowest route that was found from the adatom's lowest site to a copy of it, less that site's energy. On flat faces, mostly of metals, r²SCAN+rVV10's barriers have a median error of 26% against 87 measurements, which misses our mark of 20%."}], "members": [{"member": "3% of biaxial compression", "r²SCAN+rVV10": 0.456, "PBEsol": 0.454, "RPBE": 0.443}, {"member": "1.5% of biaxial compression", "r²SCAN+rVV10": 0.473, "PBEsol": 0.468, "RPBE": 0.457}, {"member": "no strain", "r²SCAN+rVV10": 0.493, "PBEsol": 0.48, "RPBE": 0.472}, {"member": "1.5% of biaxial tension", "r²SCAN+rVV10": 0.511, "PBEsol": 0.491, "RPBE": 0.485}, {"member": "3% of biaxial tension", "r²SCAN+rVV10": 0.526, "PBEsol": 0.5, "RPBE": 0.496}], "agreement": {"margin": 0.02, "all methods": {"on_each_member's_sign": {"agree": 5, "disagree": 0}, "on_each_pair's_order": {"agree": 5, "disagree": 0, "too_close_to_tell": 5}}, "PBEsol against r²SCAN+rVV10": {"on_each_member's_sign": {"agree": 5, "disagree": 0}, "on_each_pair's_order": {"agree": 5, "disagree": 0, "too_close_to_tell": 5}, "mean_difference": -0.0132, "mean_absolute_difference_as_percent_of_the_mean_size": 2.7, "mean_absolute_difference_in_changes_between_members_as_percent_of_their_mean_size": 35.4}, "RPBE against r²SCAN+rVV10": {"on_each_member's_sign": {"agree": 5, "disagree": 0}, "on_each_pair's_order": {"agree": 6, "disagree": 0, "too_close_to_tell": 4}, "mean_difference": -0.0212, "mean_absolute_difference_as_percent_of_the_mean_size": 4.3, "mean_absolute_difference_in_changes_between_members_as_percent_of_their_mean_size": 24.7}}}, {"quantity": "adsorption energy, in eV", "methods_and_checks": ["Plane-wave PAW in the DFT code. Sites and paths were searched on a learned potential that was corrected to each member's first method, and were converged in every semilocal one, while any hybrid's values are single points. An adsorption energy is from the clean slab and the free atom, and is negative where the atom binds. Against 26 measured adsorption energies of metal atoms, nearly all on metals, r²SCAN+rVV10's median error is 26% (0.53 eV; always guessing the measured median gives 15%), and it binds too strongly in 21. That misses our mark of 10%."], "members": [{"member": "3% of biaxial compression", "r²SCAN+rVV10": -5.075, "PBEsol": -5.785, "RPBE": -4.891}, {"member": "1.5% of biaxial compression", "r²SCAN+rVV10": -5.161, "PBEsol": -5.856, "RPBE": -4.95}, {"member": "no strain", "r²SCAN+rVV10": -5.21, "PBEsol": -5.925, "RPBE": -5.001}, {"member": "1.5% of biaxial tension", "r²SCAN+rVV10": -5.26, "PBEsol": -5.982, "RPBE": -5.051}, {"member": "3% of biaxial tension", "r²SCAN+rVV10": -5.285, "PBEsol": -6.007, "RPBE": -5.067}], "agreement": {"margin": 0.02, "all methods": {"on_each_member's_sign": {"agree": 5, "disagree": 0}, "on_each_pair's_order": {"agree": 9, "disagree": 0, "too_close_to_tell": 1}}, "PBEsol against r²SCAN+rVV10": {"on_each_member's_sign": {"agree": 5, "disagree": 0}, "on_each_pair's_order": {"agree": 10, "disagree": 0}, "mean_difference": -0.713, "mean_absolute_difference_as_percent_of_the_mean_size": 13.7, "mean_absolute_difference_in_changes_between_members_as_percent_of_their_mean_size": 12.7}, "RPBE against r²SCAN+rVV10": {"on_each_member's_sign": {"agree": 5, "disagree": 0}, "on_each_pair's_order": {"agree": 9, "disagree": 0, "too_close_to_tell": 1}, "mean_difference": 0.206, "mean_absolute_difference_as_percent_of_the_mean_size": 4.0, "mean_absolute_difference_in_changes_between_members_as_percent_of_their_mean_size": 13.5}}}]}